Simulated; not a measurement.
{"subject": "A step of wet etching: the Si–Br bond of Si(SiH₃)₃–Br, attacked in water by H₃O⁺ (hydrolysis), with 4 further water molecules", "context": "The cluster is a free molecule that stands for one site of silicon after a halogen's etch, with no lattice to hold it. The etchant is met in acid baths. Clusters and etchants are crossed systematically, so this needn't be a workable etch, and one step's rate isn't a film's etch rate.", "cluster_smiles": "[SiH3][Si:1]([SiH3])([SiH3])[Br:2]", "etchant_smiles": "[OH3+:3]", "numbered_atoms": "1 is the centre, 2 leaves it, and 3 or an atom like it attacks. Protons on N, O, S and halogens are free to move, so the names are of the starting forms.", "total_charge": 1, "method": {"search": "A learned potential (OrbMol-v2), with a correction for the solvent that we fitted to DFT, searched at random for the complexes, intermediates and saddles, with protons passing directly or by way of the other molecules. It kept only paths on which the named etchant breaks the named bond, though a water may bind the centre too, and which leave the cluster's other bonds whole. So an attack by another of the molecules, on another bond or on a capping group may be faster. Most of that search ran on a quicker network that we taught to copy the potential, which then refined the lowest. All structures are closed shells, so no path by way of radicals, or of the solid's own electrons and holes, was searched.", "structures_and_vibrations": "B3LYP-D4 in PySCF, in a C-PCM continuum of water with SMD's radii (but at least 2 Å for metals), then converged the lowest candidates, followed each saddle downhill to both its ends by relaxations in short steps, and gave the vibrations, by differences of its forces. Its basis is def2-SVP on H to F, and def2-TZVP on heavier atoms without the main groups' f functions, with diffuse functions on N, chalcogens and halogens. Every structure, vibration and energy here is from DFT or beyond. ", "energies": "Final energies are single points by PySCF, in the def2-TZVPD basis with density fitting, in SMD's continuum of water at 25 °C, with SMD18's radii for Br and I and at least 2 Å for each metal. Elements past Kr have def2's scalar-relativistic core potentials, and there is no other relativity, no spin–orbit coupling and no counterpoise correction. The second continuum is C-PCM, with 1.2 times the van der Waals radii (1.32 Å for H, and at least 2.4 Å for metals) and no surface tensions. The values in a vacuum are on the same structures. There most ions with two or more negative charges don't bind their last electrons, which only the basis holds in. CCSD(T) is a composite estimate of its basis limit in a vacuum, with ωB97M-V's solvation energy added: Hartree–Fock in quadruple zeta, MP2's correlation extrapolated from triple and quadruple zeta (both by PySCF), and Psi4's DLPNO-CCSD(T) less its local MP2 in triple zeta, with its normal cut-offs, but for a tight one on pairs and looser ones on triples. The bases are jun-cc-pV(n+d)Z for H, B to F and Al to Cl, cc-pwCVnZ for the d block, and aug-cc-pwCVnZ less its highest diffuse shell for the heavier p block, with core potentials from Cu on. The d block's outer cores and the heavier p block's d shells are correlated, and other cores are frozen. On 14 small reactions of ours, the local approximation was 0.014 eV (0.6% of their mean size) from canonical CCSD(T) on average, and at most 0.04 eV (3%), and bound every complex a little too weakly.", "charges_and_bond_orders": "Charges, Wiberg's bond orders (both in intrinsic atomic orbitals) and frontier levels are ωB97M-V's in SMD. Atoms are numbered by their lines in that point's own structure, and angles are in degrees.", "free_energies": "A free energy adds to each method's energy the zero-point and thermal terms of a rigid rotor and harmonic oscillator, with Grimme's free-rotor entropy for soft modes, at 1 mol/L. Each state is the lowest arrangement that was found for it, with no symmetry number or entropy of conformers, so values are for one bond. Changes of conformer and of hydrogen bonds, the moves of protons away from an intermediate's centre or within the reactants' and products' complexes, and a metal's uptake of water are all taken to be fast.", "barriers_and_rates": "The barrier is the largest rise in free energy along the path, from the separate reactants, their complex, or any intermediate that is reached before that rise's top. B3LYP-D4, with estimated thermal terms, judges which minima off the path are so reached. But where such a minimum seemed deep enough to raise the barrier, and its way in lay within about 30 kJ/mol of that top, ωB97M-V at 25 °C settles it for all methods. Every method's barrier is along the path that is lowest by ωB97M-V, which needn't be its own lowest. Rates are Eyring's, with no tunnelling or recrossing. The continuum is that of pure water at 25 °C at every temperature, which is a rough stand-in for a hot or concentrated bath, and its own entropy is counted in the energy. Bringing molecules together costs a gas's entropy here, so a barrier from the separate reactants probably grows too fast with temperature, by roughly 15 kJ/mol in 100 K, and these rates give no reliable activation energy."}, "known_errors": "These calculations missed their check against measurements, in every method. On 31 measured rates of molecules in water, ωB97M-V's barriers are 13 kJ/mol (17%) off on average, which is over a hundredfold in rate. It orders 49 of 53 clearly different pairs of molecules' rates rightly, but its differences are about as far off as the measured ones are large. Against 19 etch rates of Si, Ge and their compounds, each taken as one site's barrier, it's 27 kJ/mol (30%) off, and orders only 16 of 21 clear pairs rightly, so it doesn't predict selectivities. Its 22 activation energies are 30 kJ/mol (51%) too low on average. No molecule tested an oxidation, fluoride's attack on Si, or any bond of Si or Ge but Si–O, and nothing tested HfO₂, ZrO₂, a low-k film or any III–V compound but AlN. H₃O⁺ has to stay beside the bond, and one of its own few waters attacks, so its barrier is probably higher than in a bath. Water's own path also runs in such a bath, so a barrier above water's doesn't mean that this etchant slows the step. In our own tests, three new searches in place of the one, with an earlier and less thorough way of following them up, moved 102 barriers by 4 kJ/mol (6%) on average, 13 of them by over 10, and by at most 26. Converging and vibrating the structures again in a triple-zeta basis on every atom moved 21 smaller cases' barriers by 1.2 kJ/mol (1.4%) on average, and by at most 4. The forces leave out the grid's response. Adding it, on a finer grid, moved 34 structures' free energies by 0.3 kJ/mol on average (0.4% of a typical barrier), and by at most 3.", "separate_reactants": {"about": "The zero of every level is the cluster alone at 1 mol/L, and the etchant together with its waters at 1 mol/L, each in the continuum.", "cluster": {"centre": "Si2", "centre's_charge": 0.14, "centre's_neighbours": [{"atoms": "Si2–Br5", "group": "Br, which leaves", "length_ang": 2.303, "bond_order": 0.86, "charge": -0.32, "hydrogen_bonds_accepted": 0}, {"atoms": "Si2–Si1", "group": "SiH₃", "length_ang": 2.346, "bond_order": 0.97, "charge": 0.42, "angle_from_the_leaving_atom": 106}, {"atoms": "Si2–Si3", "group": "SiH₃", "length_ang": 2.346, "bond_order": 0.97, "charge": 0.42, "angle_from_the_leaving_atom": 106}, {"atoms": "Si2–Si4", "group": "SiH₃", "length_ang": 2.346, "bond_order": 0.97, "charge": 0.42, "angle_from_the_leaving_atom": 106}], "highest_filled_eV": -9.547, "lowest_empty_eV": 0.407}, "etchant_with_its_waters": {"molecules": "H₃O⁺ + 4 H₂O", "highest_filled_eV": -11.973}}, "mechanism": "associative: the centre takes a new group, and the bond breaks afterwards", "lowest_path_found": [{"point": "the reactants' complex", "molecules": "Si₄H₉Br + H₃O⁺ + 4 H₂O", "free_energy_at_25_C_kJ_per_mol": {"ωB97M-V": 31.0, "PBE0-D3(BJ)": 33.2, "r²SCAN-D4": 34.7, "LC-ωPBE-D3(BJ)": 31.2, "ωB97M-V in C-PCM": 39.7}, "energy_without_thermal_terms_by_ωB97M-V_kJ_per_mol": -29.6, "centre": "Si2", "centre's_charge": 0.15, "centre's_neighbours": [{"atoms": "Si2–Br5", "group": "Br, which leaves", "length_ang": 2.343, "bond_order": 0.8, "charge": -0.36, "hydrogen_bonds_accepted": 0}, {"atoms": "Si2–Si1", "group": "SiH₃", "length_ang": 2.346, "bond_order": 0.98, "charge": 0.42, "angle_from_the_leaving_atom": 100}, {"atoms": "Si2–Si3", "group": "SiH₃", "length_ang": 2.346, "bond_order": 0.98, "charge": 0.43, "angle_from_the_leaving_atom": 100}, {"atoms": "Si2–Si4", "group": "SiH₃", "length_ang": 2.35, "bond_order": 0.97, "charge": 0.43, "angle_from_the_leaving_atom": 105}]}, {"point": "held point 1", "what": "No clearly lower saddle was found for this part, in which Si2–O9 forms. So B3LYP-D4 held that bond at a series of lengths, and relaxed each structure from its neighbour, starting from an arrangement that the learned potential had searched for. This is that scan's highest point.", "scan's_lengths_ang": [1.94, 2.06, 2.22, 2.38, 2.54], "scan's_B3LYP-D4_energies_above_a_minimum_with_the_bond_whole_kJ_per_mol": [12.7, 9.1, 5.9, 3.0, 0.6], "free_energy_at_25_C_kJ_per_mol": {"PBE0-D3(BJ)": 51.2, "r²SCAN-D4": 53.4, "LC-ωPBE-D3(BJ)": 48.9, "ωB97M-V in C-PCM": 64.9}, "energy_without_thermal_terms_by_ωB97M-V_kJ_per_mol": -17.8, "centre": "Si2", "centre's_charge": 0.27, "centre's_neighbours": [{"atoms": "Si2–Br5", "group": "Br, which leaves", "length_ang": 2.702, "bond_order": 0.39, "charge": -0.61, "hydrogen_bonds_accepted": 0}, {"atoms": "Si2–Si1", "group": "SiH₃", "length_ang": 2.343, "bond_order": 0.98, "charge": 0.42, "angle_from_the_leaving_atom": 84}, {"atoms": "Si2–Si3", "group": "SiH₃", "length_ang": 2.341, "bond_order": 0.98, "charge": 0.42, "angle_from_the_leaving_atom": 85}, {"atoms": "Si2–Si4", "group": "SiH₃", "length_ang": 2.341, "bond_order": 0.98, "charge": 0.42, "angle_from_the_leaving_atom": 85}, {"atoms": "Si2–O9", "group": "OH₂", "length_ang": 1.944, "bond_order": 0.37, "charge": -0.68, "hydrogen_bonds_accepted": 1, "angle_from_the_leaving_atom": 178}]}, {"point": "intermediate 1", "what": "an adduct", "molecules": "Si₄H₁₁OBr + H₃O⁺ + 3 H₂O", "free_energy_at_25_C_kJ_per_mol": {"ωB97M-V": 35.5, "PBE0-D3(BJ)": 41.3, "r²SCAN-D4": 43.2, "LC-ωPBE-D3(BJ)": 39.3, "ωB97M-V in C-PCM": 48.3}, "energy_without_thermal_terms_by_ωB97M-V_kJ_per_mol": -30.7, "centre": "Si2", "centre's_charge": 0.29, "centre's_neighbours": [{"atoms": "Si2–Br5", "group": "Br, which leaves", "length_ang": 2.743, "bond_order": 0.35, "charge": -0.63, "hydrogen_bonds_accepted": 0}, {"atoms": "Si2–Si1", "group": "SiH₃", "length_ang": 2.34, "bond_order": 0.98, "charge": 0.43, "angle_from_the_leaving_atom": 84}, {"atoms": "Si2–Si3", "group": "SiH₃", "length_ang": 2.341, "bond_order": 0.98, "charge": 0.41, "angle_from_the_leaving_atom": 84}, {"atoms": "Si2–Si4", "group": "SiH₃", "length_ang": 2.34, "bond_order": 0.98, "charge": 0.43, "angle_from_the_leaving_atom": 84}, {"atoms": "Si2–O9", "group": "OH₂", "length_ang": 1.929, "bond_order": 0.4, "charge": -0.7, "hydrogen_bonds_accepted": 0, "angle_from_the_leaving_atom": 178}]}, {"point": "saddle 1", "what": "Between the two ends of its descents, Si2–Br5 breaks and H30 moves from O10 to O9.", "unstable_mode_per_cm": "442i", "that_mode_mostly_changes": ["O10–H30", "O9–H30"], "free_energy_at_25_C_kJ_per_mol": {"ωB97M-V": 41.0, "PBE0-D3(BJ)": 42.5, "r²SCAN-D4": 40.8, "LC-ωPBE-D3(BJ)": 40.7, "ωB97M-V in C-PCM": 56.6}, "energy_without_thermal_terms_by_ωB97M-V_kJ_per_mol": -19.4, "note": "By ωB97M-V, with the thermal terms, it lies under a neighbouring minimum, and so is no barrier from that side.", "centre": "Si2", "centre's_charge": 0.38, "centre's_neighbours": [{"atoms": "Si2–Br5", "group": "Br, which leaves", "length_ang": 3.025, "bond_order": 0.19, "charge": -0.67, "hydrogen_bonds_accepted": 1}, {"atoms": "Si2–Si1", "group": "SiH₃", "length_ang": 2.346, "bond_order": 0.97, "charge": 0.4, "angle_from_the_leaving_atom": 78}, {"atoms": "Si2–Si3", "group": "SiH₃", "length_ang": 2.344, "bond_order": 0.98, "charge": 0.41, "angle_from_the_leaving_atom": 78}, {"atoms": "Si2–Si4", "group": "SiH₃", "length_ang": 2.346, "bond_order": 0.98, "charge": 0.41, "angle_from_the_leaving_atom": 80}, {"atoms": "Si2–O10", "group": "OH", "length_ang": 1.794, "bond_order": 0.54, "charge": -0.77, "hydrogen_bonds_accepted": 1, "angle_from_the_leaving_atom": 177}], "other_changing_bonds": [{"atoms": "O9–H30", "length_ang": 1.182, "bond_order": 0.44}, {"atoms": "O10–H30", "length_ang": 1.234, "bond_order": 0.39}]}, {"point": "the products' complex", "molecules": "Si₄H₁₀O + Br⁻ + 2 H₃O⁺ + 2 H₂O", "energy_without_thermal_terms_by_ωB97M-V_kJ_per_mol": -18.7, "centre": "Si2", "centre's_charge": 0.44, "centre's_neighbours": [{"atoms": "Si2–Br5", "group": "Br, which leaves", "length_ang": 4.042, "bond_order": 0, "charge": -0.77, "hydrogen_bonds_accepted": 2}, {"atoms": "Si2–Si1", "group": "SiH₃", "length_ang": 2.351, "bond_order": 0.97, "charge": 0.39}, {"atoms": "Si2–Si3", "group": "SiH₃", "length_ang": 2.349, "bond_order": 0.98, "charge": 0.4}, {"atoms": "Si2–Si4", "group": "SiH₃", "length_ang": 2.356, "bond_order": 0.97, "charge": 0.39}, {"atoms": "Si2–O10", "group": "OH", "length_ang": 1.717, "bond_order": 0.67, "charge": -0.81, "hydrogen_bonds_accepted": 2}], "imaginary_modes_counted_as_real_per_cm": ["20i"]}], "barrier": {"range_over_the_methods_kJ_per_mol": 17.0, "that_range_as_percent_of_ωB97M-V's_barrier": 35, "by_ωB97M-V_it_runs": "from the separate reactants to held point 1", "its_parts_by_ωB97M-V_kJ_per_mol": {"energy_in_a_vacuum": 105.8, "the_continuum": -123.6, "zero_point_energy": 9.7, "thermal_enthalpy": -1.6, "minus_T_times_entropy": 57.6}, "the_same_rise_by_the_structures'_B3LYP-D4_kJ_per_mol": 58.7}, "rates": [{"celsius": 25, "log10_of_the_rate_per_second_with_1_mol_per_L_of_etchant": {"ωB97M-V": 4.4, "PBE0-D3(BJ)": 3.8, "r²SCAN-D4": 3.4, "LC-ωPBE-D3(BJ)": 4.2, "ωB97M-V in C-PCM": 1.4}, "log10_of_the_dilute_rate_constant_from_the_separate_reactants_by_ωB97M-V_L_per_mol_s": 4.4}, {"celsius": 80, "barrier_by_ωB97M-V_kJ_per_mol": 58.6, "log10_of_the_rate_per_second_with_1_mol_per_L_of_etchant": {"ωB97M-V": 4.2, "PBE0-D3(BJ)": 3.7, "r²SCAN-D4": 3.4, "LC-ωPBE-D3(BJ)": 4.1, "ωB97M-V in C-PCM": 1.7}}, {"celsius": 160, "barrier_by_ωB97M-V_kJ_per_mol": 74.0, "log10_of_the_rate_per_second_with_1_mol_per_L_of_etchant": {"ωB97M-V": 4.0, "PBE0-D3(BJ)": 3.6, "r²SCAN-D4": 3.4, "LC-ωPBE-D3(BJ)": 3.9, "ωB97M-V in C-PCM": 2.0}}], "net_reaction": {"about": "That bond's reaction with the neutral reagent, between separate molecules in the continuum with no explicit water, each at 1 mol/L but for water, which is pure. Against eight measured equilibria, ωB97M-V's net reactions are 28 kJ/mol (109%) too favourable for the four in which HF replaces a borate's OH, and 6 (47%) off on average for the rest.", "smiles": "O + [SiH3][Si]([SiH3])([SiH3])Br >> Br + O[Si]([SiH3])([SiH3])[SiH3]", "free_energy_at_25_C_kJ_per_mol": {"ωB97M-V": 26.5, "PBE0-D3(BJ)": 33.8, "r²SCAN-D4": 24.9, "LC-ωPBE-D3(BJ)": 29.1, "CCSD(T)": 30.1, "ωB97M-V in C-PCM": 20.0}, "energy_without_thermal_terms_by_ωB97M-V_kJ_per_mol": 43.5}, "other_saddles_or_held_points": {"about": "These are the structures' own B3LYP-D4 energies, with no thermal terms, above the reactants' complex. None is on the paths above.", "list": [{"between": ["the reactants' complex", "an adduct"], "is_a_saddle": true, "energy_kJ_per_mol": 15.6, "changing_bonds_ang": ["Si–Br 2.81", "Si–O 1.89", "O–H 1.23", "O–H 1.19"]}, {"between": ["the products' complex", "an adduct"], "is_a_saddle": false, "energy_kJ_per_mol": 39.8, "changing_bonds_ang": ["Si–Br 4.30"]}, {"between": ["the reactants' complex", "the products' complex"], "is_a_saddle": false, "energy_kJ_per_mol": 71.5, "changing_bonds_ang": ["Si–Br 4.71"]}]}, "starts_in_the_search": 11649, "doubts": ["Some of these results are doubtful; see the notes after them."], "series": ["Si–Br, with H or SiH₃ on the centre, in which what changes is the number of SiH₃ groups on the centre", "Si(SiH₃)₃–Br with each etchant"], "structures_ang": {"the separate cluster": ["Si 1.921 -0.595 1.038", "Si -0.146 0.277 0.353", "Si -1.798 -1.371 0.111", "Si 0.032 1.670 -1.526", "Br -0.856 1.632 2.076", "H 1.742 -1.371 2.292", "H 2.877 0.517 1.278", "H 2.455 -1.486 -0.024", "H -1.923 -2.139 1.376", "H -3.098 -0.729 -0.208", "H -1.415 -2.291 -0.992", "H 0.496 0.867 -2.688", "H -1.294 2.265 -1.833", "H 1.008 2.754 -1.251"], "the reactants' complex": ["Si -1.451 0.400 -1.564", "Si 0.725 1.272 -1.646", "Si 2.504 -0.255 -1.716", "Si 1.075 3.179 -0.319", "Br 0.748 2.053 -3.855", "O -1.581 0.933 2.462", "O -0.170 -3.177 -1.244", "O -2.008 -1.806 2.321", "O 0.207 -2.138 1.098", "O 0.728 0.383 1.099", "H -2.395 1.520 -1.822", "H -1.605 -0.607 -2.645", "H -1.785 -0.222 -0.263", "H 3.676 0.415 -2.338", "H 2.885 -0.757 -0.374", "H 2.111 -1.410 -2.569", "H 1.236 4.377 -1.184", "H -0.087 3.394 0.580", "H 2.301 3.018 0.503", "H -2.209 1.469 1.950", "H -1.538 1.358 3.334", "H -0.044 0.693 1.635", "H 0.390 -2.822 -1.954", "H -1.079 -3.076 -1.570", "H -2.047 -2.201 3.206", "H -1.961 -0.830 2.465", "H -0.698 -2.102 1.593", "H 0.055 -2.501 0.158", "H 1.519 0.596 1.618", "H 0.501 -1.159 1.042"], "held point 1": ["Si -0.900 -1.742 -0.609", "Si -1.166 -0.145 1.085", "Si -2.325 1.827 0.590", "Si -0.893 -0.820 3.310", "Br -3.630 -1.227 1.325", "O 1.211 1.536 -1.729", "O -0.769 1.060 -3.270", "O 3.087 -0.137 -1.888", "O 0.595 0.647 0.856", "O 2.643 -0.910 0.762", "H 0.446 -1.653 -1.240", "H -1.052 -3.105 -0.041", "H -1.919 -1.531 -1.667", "H -3.096 1.644 -0.667", "H -1.378 2.961 0.386", "H -3.249 2.188 1.693", "H -1.027 -2.294 3.417", "H -1.906 -0.170 4.179", "H 0.459 -0.441 3.814", "H 2.915 -0.867 -2.504", "H 0.414 1.316 -2.346", "H 0.913 1.382 -0.801", "H -0.761 0.158 -3.631", "H 1.978 0.838 -1.880", "H 3.038 -0.535 -0.987", "H -1.617 1.132 -2.800", "H 0.817 1.397 1.439", "H 1.410 0.021 0.871", "H 3.338 -0.688 1.405", "H 2.423 -1.842 0.930"], "intermediate 1": ["Si -1.643 -2.329 2.060", "Si -1.267 -1.375 -0.043", "Si -1.890 0.854 -0.393", "Si -1.009 -2.771 -1.903", "Br -3.940 -1.862 -0.418", "O 2.443 1.929 0.120", "O 1.941 0.124 -1.728", "O 1.174 4.052 -0.470", "O 0.622 -1.095 0.232", "O 1.300 0.656 2.121", "H -0.390 -2.338 2.869", "H -2.663 -1.552 2.808", "H -2.104 -3.732 1.914", "H -0.705 1.755 -0.300", "H -2.870 1.292 0.633", "H -2.485 1.027 -1.742", "H -1.545 -4.123 -1.609", "H 0.431 -2.915 -2.262", "H -1.718 -2.205 -3.077", "H 2.299 1.282 -0.642", "H 1.923 2.798 -0.097", "H 2.029 1.505 0.937", "H 1.372 0.422 -2.459", "H 0.219 3.899 -0.378", "H 1.372 4.797 0.122", "H 2.696 -0.325 -2.145", "H 1.130 -0.725 -0.547", "H 0.871 -0.517 1.009", "H 0.541 1.104 2.532", "H 1.867 0.367 2.855"], "saddle 1": ["Si 2.136 -0.698 -0.124", "Si 0.877 1.079 0.747", "Si -1.278 1.547 -0.049", "Si 2.146 2.997 1.212", "Br 1.458 2.032 -2.065", "O -0.353 -0.298 -3.487", "O -0.913 -2.304 -2.162", "O -2.046 -2.095 0.209", "O -1.048 -1.402 2.615", "O 0.440 0.487 2.383", "H 2.218 -1.772 0.912", "H 1.554 -1.305 -1.343", "H 3.525 -0.260 -0.416", "H -1.657 0.730 -1.224", "H -2.262 1.250 1.034", "H -1.405 2.987 -0.383", "H 1.472 4.223 0.715", "H 2.302 3.135 2.690", "H 3.505 2.910 0.622", "H -0.674 -1.388 -2.684", "H -1.164 0.152 -3.778", "H 0.184 0.397 -3.029", "H -1.313 -2.142 -1.246", "H -0.087 -2.805 -2.034", "H -2.863 -1.578 0.098", "H -2.354 -3.008 0.348", "H -1.811 -1.153 3.166", "H -1.413 -1.653 1.716", "H 1.150 0.410 3.043", "H -0.326 -0.472 2.514"], "the products' complex": ["Si -2.646 -2.277 -1.074", "Si -1.597 -0.664 0.278", "Si -1.007 -1.554 2.370", "Si -2.914 1.272 0.535", "Br -0.648 1.683 -2.873", "O 3.733 -0.124 0.221", "O 1.401 3.307 -0.895", "O 1.641 1.435 0.753", "O 1.948 -1.715 -0.737", "O -0.102 -0.212 -0.435", "H -1.772 -3.469 -1.233", "H -3.918 -2.691 -0.427", "H -2.946 -1.718 -2.418", "H -2.237 -2.033 3.052", "H -0.357 -0.514 3.211", "H -0.067 -2.693 2.203", "H -3.850 1.057 1.672", "H -3.710 1.575 -0.679", "H -2.033 2.426 0.851", "H 4.395 0.209 -0.409", "H 2.721 -1.134 -0.395", "H 4.236 -0.474 0.977", "H 0.760 2.925 -1.548", "H 0.956 4.085 -0.520", "H 2.510 0.958 0.600", "H 1.584 2.262 0.100", "H 1.086 -1.155 -0.659", "H 2.103 -1.914 -1.680", "H -0.203 0.344 -1.269", "H 0.936 0.803 0.425"]}, "notes_on_the_results": {"doubts": ["The highest point of the climb is held point 1, and no saddle, so the barrier is only a rough one."]}, "run_times": ["search by a learned potential (OrbMol-v2) plus a model of solvation (30 atoms): 910 s on 32 vCPUs (AMD EPYC).", "convergence of saddles, with the descents to their ends, by B3LYP-D4 in C-PCM water, in PySCF, 9 runs (30 atoms): 161 to 5,441 s each on 16 vCPUs (AMD EPYC, Intel Xeon).", "relaxation of the lowest candidates by B3LYP-D4 in C-PCM water, in PySCF, 3 runs (30 atoms): 568 to 911 s each on 16 vCPUs (AMD EPYC).", "vibrations by B3LYP-D4 in C-PCM water, in PySCF, 6 runs (30 atoms): 694 to 931 s each on 32 vCPUs (AMD EPYC, Intel Xeon).", "def2-TZVPD single points in PySCF, in four functionals in SMD water, and in ωB97M-V also in C-PCM and a vacuum, 7 runs (30 atoms): 527 to 730 s each on 8 vCPUs (AMD EPYC, Intel Xeon).", "search by a learned potential (OrbMol-v2) plus a model of solvation, 5 runs (14 to 30 atoms): 21 to 1,123 s each on 16 vCPUs (AMD EPYC, Intel Xeon).", "relaxed scan of a bond by B3LYP-D4 in C-PCM water, in PySCF (30 atoms): 1,240 s on 16 vCPUs (Intel Xeon).", "relaxation of the lowest candidates by B3LYP-D4 in C-PCM water, in PySCF (14 atoms): 30 s on 8 vCPUs (Intel Xeon).", "vibrations by B3LYP-D4 in C-PCM water, in PySCF, 2 runs (14 to 15 atoms): 125 to 174 s each on 16 vCPUs (AMD EPYC, Intel Xeon).", "relaxation of the lowest candidates by B3LYP-D4 in C-PCM water, in PySCF, 4 runs (2 to 16 atoms): 16 to 140 s each on 4 vCPUs (AMD EPYC).", "vibrations by B3LYP-D4 in C-PCM water, in PySCF, 3 runs (2 to 16 atoms): 7 to 362 s each on 4 vCPUs (AMD EPYC).", "search by a learned potential (OrbMol-v2) plus a model of solvation, 2 runs (2 to 3 atoms): 10 to 18 s each on 4 vCPUs (AMD EPYC).", "def2-TZVPD single points in PySCF, in four functionals in SMD water, and in ωB97M-V also in C-PCM and a vacuum, 5 runs (2 to 16 atoms): 16 to 177 s each on 4 vCPUs (AMD EPYC, Intel Xeon)."]}